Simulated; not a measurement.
{"material": "amorphous SiO₂/largely crystalline HfO₂ with an oxide layer of 75% La and 25% Sn", "family": "dipole layers between amorphous silica and largely crystalline hafnia", "design": {"dopant": "Sn", "codopant": "La", "share": 75}, "added_cations_1e14_per_cm2": {"La": 5.44, "Sn": 1.81}, "method": "Learned potentials made this structure. NEP89 quenched the two films, and PET-MAD relaxed them, and then, with every mass set to 25 u, melted the middle of the stack at 5000 K, held it at 3200 K for 4.5 ps, cooled it to 1400 K in 9 ps and then to 100 K, and relaxed it. r²SCAN at 500 eV (PAW, Γ point, dipole correction) then relaxed it for up to 12 steps, towards 0.12 eV/Å. Atoms tagged 0 stayed where the potentials put them, and those tagged 2 moved as one body. The undoped stacks' and crystalline oxides' values were calculated beforehand in the DFT code, with the same PAW files. A threshold shift is the vacuum step of a blank, which is the same stack with a layer of HfO₂, less this stack's.", "check_against_measurements": "This method missed its check: for six elements, differences between mean shifts were 0.32 V off, where 0.25 was allowed and predicting no change gives 0.44. That supports a large change's direction, and not its size. The other quantities are unchecked. No measured shift was compared for Sn.", "limits": "There is no silicon channel, gate metal or fixed charge, and the layer was put at the interface by hand. The potentials have no explicit long-range electrostatics. PET-MAD's energies favour large dipoles more than r²SCAN's do, so it probably exaggerates differences between layers. The slab's free faces can set its gap. The melt's height is fixed by an assumed volume for each oxide, which the added thickness mostly repeats.", "note": "This is one small glass. Its step scatters from glass to glass by 0.6 to 1.2 V, depending on the layer, so only the mean of many is a prediction. A state's shares are as the DFT code divides it among the atoms, and another division would give other shares.", "zero_of_the_shifts": "The blank only adds HfO₂ to HfO₂, which should shift nothing, yet its vacuum step lies 0.26 ± 0.05 V from that of the stack with no layer, for an unknown cause. So the zero of these shifts is unsure by about that much, and those from the blank were mostly more negative than the measured ones.", "threshold_shift_of_all_cells_V": {"mean": -0.511, "standard_error": 0.065, "cells": 123, "mean_from_the_stack_with_no_layer": -0.237}, "r2SCAN": {"vacuum_step_hafnia_less_silica_eV": -2.392, "slab_gap_eV": 3.047, "highest_filled_state_shares": {"O": 0.93, "Si": 0.03, "Hf": 0.0, "La": 0.03, "Sn": 0.01}, "lowest_empty_state_shares": {"O": 0.58, "Si": 0.04, "Hf": 0.05, "La": 0.04, "Sn": 0.3}, "threshold_shift_V": 0.773, "largest_force_left_eV_per_angstrom": 0.142, "dopants": {"La": {"effective_coordination_number": 4.71, "oxygen_bond_angstrom": 2.356, "share_of_its_oxygens_on_Si": 0.69, "share_of_its_oxygens_on_Hf": 0.35}, "Sn": {"effective_coordination_number": 4.92, "oxygen_bond_angstrom": 2.047, "share_of_its_oxygens_on_Si": 0.5, "share_of_its_oxygens_on_Hf": 0.38}}, "Si_O_Si_bridges": 37, "oxygens_on_one_Si": 22, "O_O_bonds": 0}, "structure_from_the_learned_potentials": {"cell_angstrom": [10.5, 10.5, 30.0], "elements": "O O O O O O Si Si O Si Si O Si Si O O O Si O O O O O Si O Si O O O O O O Si O O Si Si Si O Si O O O O Si O O O Si O O Si Si Si O Si O O O Si O Si O O O Si O O O Si O O O Hf O Hf O O Hf O O O O O Hf Hf O O O O O O Hf O Hf O O O O Hf O O O O O O Hf Hf Hf Hf O O Hf O O O Hf Hf O O O Hf O O O Hf Hf Hf O Hf O O O Hf Hf O O Hf O O O O O Hf La O Sn O Sn O La O O O O La O La O O O O O La La", "tags": "010010110101110000001111100001100101110110010101000011100010001111111111211221122212122212112112111122211112121122222122212122222121121112112111111111111111111111111", "positions_angstrom": [[6.141, 8.973, 7.64], [5.203, 2.448, 13.597], [9.391, 1.949, 9.399], [10.166, 5.298, 6.593], [0.924, 7.678, 10.201], [6.963, 2.756, 8.752], [8.326, 3.203, 9.563], [2.226, 8.746, 13.086], [1.742, 6.793, 5.822], [4.478, 8.617, 10.768], [8.683, 5.002, 7.2], [1.081, 3.049, 13.166], [0.468, 3.169, 14.714], [4.071, 8.746, 15.464], [5.403, 3.307, 6.794], [3.148, 7.397, 7.998], [1.824, 9.548, 8.323], [3.17, 6.574, 6.594], [3.683, 3.306, 8.772], [4.172, 9.455, 9.389], [9.864, 4.854, 17.399], [9.549, 2.371, 14.482], [9.278, 7.022, 11.501], [3.811, 3.236, 10.38], [4.597, 7.043, 10.477], [0.199, 6.823, 6.344], [8.494, 9.266, 6.916], [4.538, 7.1, 5.865], [6.724, 8.22, 5.344], [2.344, 3.645, 10.966], [4.875, 4.371, 10.968], [7.877, 6.436, 6.978], [0.592, 8.653, 8.91], [3.221, 4.477, 13.319], [10.077, 9.801, 9.393], [9.028, 0.427, 9.892], [0.377, 7.018, 11.583], [8.358, 5.447, 17.334], [7.638, 0.006, 9.154], [7.94, 6.564, 12.336], [4.52, 10.229, 15.069], [3.407, 5.007, 6.845], [8.854, 4.558, 8.773], [5.706, 4.926, 14.191], [5.357, 8.448, 6.283], [7.529, 7.812, 13.338], [4.016, 9.436, 6.625], [5.542, 9.413, 11.631], [8.147, 7.855, 6.134], [7.968, 3.675, 6.514], [6.979, 1.038, 6.806], [7.304, 10.127, 7.627], [1.903, 4.246, 12.381], [5.502, 5.718, 10.3], [8.09, 6.676, 16.328], [4.506, 4.257, 7.761], [0.11, 7.644, 7.746], [5.345, 5.358, 8.674], [8.368, 5.351, 13.283], [3.329, 9.028, 8.073], [9.567, 7.525, 5.366], [6.842, 2.643, 7.142], [8.021, 3.392, 11.109], [0.772, 8.062, 12.83], [3.114, 8.703, 11.746], [1.31, 1.351, 17.198], [4.215, 1.793, 10.868], [7.233, 1.718, 16.255], [6.855, 6.12, 11.147], [4.513, 3.839, 14.087], [8.998, 0.402, 11.51], [1.943, 10.31, 13.371], [10.277, 3.648, 24.654], [3.414, 9.42, 18.739], [10.38, 2.57, 20.796], [10.275, 10.339, 23.128], [5.026, 9.22, 22.841], [6.814, 5.353, 21.027], [4.971, 6.903, 20.524], [5.025, 6.498, 22.642], [5.026, 3.969, 22.832], [6.774, 3.649, 24.651], [6.688, 2.599, 20.797], [8.525, 9.224, 22.836], [4.952, 1.486, 20.482], [6.776, 5.087, 23.122], [10.278, 6.455, 24.594], [10.273, 1.205, 24.605], [5.157, 5.49, 19.075], [1.525, 9.219, 22.837], [2.787, 0.694, 17.376], [3.334, 5.439, 20.935], [1.525, 7.746, 24.226], [1.579, 10.187, 19.338], [6.747, 4.089, 19.399], [8.526, 3.974, 22.84], [3.117, 7.911, 20.25], [8.525, 8.236, 19.059], [8.186, 5.692, 18.967], [6.796, 9.325, 19.215], [5.033, 1.248, 22.644], [8.526, 6.501, 22.639], [3.273, 8.895, 24.656], [8.499, 3.018, 19.119], [5.159, 8.191, 18.884], [5.056, 2.96, 18.81], [10.287, 3.958, 19.333], [1.526, 2.5, 24.23], [8.477, 6.851, 20.612], [5.025, 7.748, 24.228], [3.196, 5.186, 17.383], [3.126, 2.637, 20.412], [10.278, 5.085, 23.122], [3.276, 6.452, 24.598], [1.53, 6.496, 22.64], [10.274, 8.896, 24.653], [3.276, 10.333, 23.128], [10.258, 9.265, 19.337], [6.775, 6.455, 24.597], [6.776, 8.897, 24.654], [8.527, 1.254, 22.645], [1.556, 1.317, 20.54], [1.528, 3.967, 22.836], [3.332, 8.502, 16.905], [3.277, 3.646, 24.653], [3.277, 5.085, 23.123], [8.525, 7.751, 24.224], [5.027, 2.501, 24.227], [3.278, 1.204, 24.597], [8.502, 1.516, 20.558], [1.522, 1.247, 22.647], [6.738, 7.931, 20.812], [10.13, 5.345, 20.885], [6.776, 10.339, 23.129], [3.442, 4.32, 19.207], [10.154, 0.089, 20.954], [3.396, 0.159, 20.979], [8.526, 2.501, 24.231], [6.786, 0.102, 20.885], [10.296, 7.922, 20.895], [6.78, 1.206, 24.605], [1.492, 5.093, 19.171], [7.087, 4.43, 17.222], [1.436, 6.734, 20.447], [5.23, 5.612, 16.401], [0.674, 4.692, 15.127], [8.533, 0.399, 16.749], [0.905, 7.685, 18.622], [7.422, 8.27, 15.266], [4.151, 3.539, 15.656], [4.3, 0.529, 12.614], [5.433, 7.807, 15.426], [0.042, 0.247, 17.166], [8.809, 9.742, 15.05], [8.512, 0.274, 18.874], [1.321, 6.162, 16.698], [1.06, 2.361, 18.512], [10.139, 0.277, 13.34], [2.99, 8.078, 14.385], [1.254, 2.17, 15.79], [7.116, 9.405, 17.027], [1.079, 5.617, 12.041], [5.066, 0.224, 18.833], [7.566, 3.364, 13.27], [4.993, 1.562, 16.53]]}, "structure_after_r2SCAN": {"cell_angstrom": [10.5, 10.5, 30.0], "elements": "O O O O O O Si Si O Si Si O Si Si O O O Si O O O O O Si O Si O O O O O O Si O O Si Si Si O Si O O O O Si O O O Si O O Si Si Si O Si O O O Si O Si O O O Si O O O Si O O O Hf O Hf O O Hf O O O O O Hf Hf O O O O O O Hf O Hf O O O O Hf O O O O O O Hf Hf Hf Hf O O Hf O O O Hf Hf O O O Hf O O O Hf Hf Hf O Hf O O O Hf Hf O O Hf O O O O O Hf La O Sn O Sn O La O O O O La O La O O O O O La La", "tags": "010010110101110000001111100001100101110110010101000011100010001111111111211221122212122212112112111122211112121122222122212122222121121112112111111111111111111111111", "positions_angstrom": [[6.141, 8.973, 7.64], [4.907, 2.68, 13.458], [9.391, 1.949, 9.399], [10.166, 5.298, 6.593], [0.844, 7.722, 10.221], [6.963, 2.756, 8.752], [8.326, 3.207, 9.569], [2.079, 8.916, 12.969], [1.742, 6.793, 5.822], [4.419, 8.602, 10.758], [8.683, 5.002, 7.2], [0.69, 3.272, 12.94], [0.236, 3.611, 14.533], [3.789, 9.174, 15.362], [5.403, 3.307, 6.794], [3.148, 7.397, 7.998], [1.824, 9.548, 8.323], [3.17, 6.574, 6.594], [3.683, 3.306, 8.772], [4.172, 9.455, 9.389], [9.598, 5.383, 16.959], [9.316, 2.774, 14.558], [9.013, 7.359, 11.488], [3.485, 3.397, 10.35], [4.457, 7.029, 10.474], [0.199, 6.823, 6.344], [8.494, 9.266, 6.916], [4.538, 7.1, 5.865], [6.724, 8.22, 5.344], [2.014, 4.031, 10.669], [4.676, 4.395, 10.957], [7.877, 6.436, 6.978], [0.592, 8.653, 8.91], [2.866, 4.654, 13.034], [10.077, 9.801, 9.393], [9.027, 0.421, 9.866], [0.105, 7.219, 11.565], [8.169, 6.128, 16.951], [7.638, 0.006, 9.154], [7.714, 6.812, 12.337], [4.174, 10.637, 14.856], [3.407, 5.007, 6.845], [8.854, 4.558, 8.773], [5.357, 5.227, 13.783], [5.357, 8.448, 6.283], [7.162, 8.038, 13.281], [4.016, 9.436, 6.625], [5.512, 9.393, 11.583], [8.147, 7.855, 6.134], [7.968, 3.675, 6.514], [6.979, 1.038, 6.806], [7.304, 10.127, 7.627], [1.532, 4.456, 12.135], [5.383, 5.722, 10.299], [8.204, 7.474, 16.084], [4.506, 4.257, 7.761], [0.11, 7.644, 7.746], [5.345, 5.358, 8.674], [8.189, 5.65, 13.332], [3.329, 9.028, 8.073], [9.567, 7.525, 5.366], [6.842, 2.643, 7.142], [8.019, 3.39, 11.124], [0.637, 8.199, 12.804], [3.051, 8.77, 11.706], [1.03, 1.906, 16.933], [3.526, 1.955, 10.973], [6.92, 2.427, 15.705], [6.72, 6.137, 11.162], [4.191, 4.106, 13.779], [8.939, 0.391, 11.472], [1.857, 10.492, 13.18], [9.921, 4.4, 24.242], [3.089, 10.141, 18.498], [10.026, 3.31, 20.412], [9.919, 11.09, 22.716], [4.67, 9.972, 22.429], [6.46, 6.102, 20.592], [4.652, 7.604, 20.114], [4.669, 7.25, 22.23], [4.67, 4.72, 22.42], [6.418, 4.401, 24.239], [6.335, 3.357, 20.399], [8.169, 9.975, 22.423], [4.612, 2.251, 20.069], [6.42, 5.839, 22.71], [9.922, 7.206, 24.181], [9.917, 1.957, 24.193], [4.818, 6.216, 18.628], [1.169, 9.97, 22.424], [2.5, 1.272, 17.182], [3.01, 6.141, 20.526], [1.169, 8.498, 23.813], [1.212, 10.831, 19.063], [6.416, 4.817, 18.984], [8.171, 4.725, 22.427], [2.769, 8.601, 19.92], [8.162, 8.936, 18.645], [8.062, 6.307, 18.609], [6.473, 10.066, 18.84], [4.677, 1.999, 22.232], [8.17, 7.253, 22.227], [2.917, 9.646, 24.244], [8.143, 3.71, 18.713], [4.831, 8.948, 18.566], [4.738, 3.69, 18.388], [9.909, 4.71, 18.967], [1.17, 3.251, 23.818], [8.151, 7.591, 20.206], [4.669, 8.499, 23.816], [2.822, 5.828, 16.943], [2.776, 3.348, 19.977], [9.922, 5.837, 22.71], [2.92, 7.204, 24.185], [1.174, 7.248, 22.227], [9.918, 9.648, 24.24], [2.92, 11.084, 22.715], [9.892, 9.982, 18.893], [6.419, 7.207, 24.184], [6.42, 9.648, 24.242], [8.171, 2.005, 22.232], [1.184, 2.044, 20.132], [1.172, 4.718, 22.423], [2.959, 9.078, 16.74], [2.921, 4.398, 24.24], [2.921, 5.836, 22.71], [8.169, 8.503, 23.812], [4.671, 3.253, 23.814], [2.922, 1.956, 24.185], [8.156, 2.235, 20.137], [1.166, 1.998, 22.235], [6.419, 8.663, 20.433], [9.806, 6.081, 20.533], [6.42, 11.091, 22.717], [3.097, 5.04, 18.783], [9.762, 0.823, 20.538], [3.078, 0.883, 20.558], [8.17, 3.252, 23.819], [6.476, 0.845, 20.501], [9.942, 8.662, 20.495], [6.424, 1.958, 24.192], [1.142, 5.778, 18.79], [6.827, 5.231, 16.813], [1.069, 7.456, 20.029], [4.854, 6.066, 15.911], [0.515, 5.143, 14.787], [8.281, 1.177, 16.263], [0.501, 8.346, 18.225], [7.199, 8.88, 15.055], [3.826, 3.971, 15.37], [4.305, 0.612, 12.435], [5.214, 8.34, 15.368], [-0.246, 0.816, 16.852], [8.557, 10.357, 14.694], [8.168, 1.02, 18.426], [0.949, 6.836, 16.244], [0.696, 2.972, 18.16], [10.187, 0.823, 13.134], [2.789, 8.296, 14.338], [1.15, 2.639, 15.496], [6.805, 10.198, 16.626], [0.611, 5.751, 11.965], [4.789, 0.957, 18.478], [7.297, 3.672, 13.244], [4.707, 2.029, 16.181]]}, "run_times": ["melt and quench of 2 cells with the learned potential PET-MAD, 64 runs (165 atoms): 2,073 to 5,273 s each on 4 vCPUs (AMD EPYC, Intel Xeon).", "r²SCAN relaxation, 128 runs (165 atoms): 131 to 2,076 s each on 16 vCPUs (AMD EPYC, Intel Xeon).", "HSE06 single point, 4 runs (165 atoms): 405 to 463 s each on 16 vCPUs (AMD EPYC)."]}